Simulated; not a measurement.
{"formula": "Fe2HfSb", "space_group": "P6_3/mmc", "property": "relaxed structure and formation energy", "method": {"name": "r²SCAN", "program": "dft", "known_error": "On magnetic metals in our tests, it missed measured formation enthalpies by 0.08 eV per atom and volumes by 2% on average. Its competing phases and elements may have used any of our builds. Put on one zero, their energies agreed within 0.13 meV per atom in nine of ten, but about one magnetic run in fifty ended in another state."}, "notes": ["A learned potential took the relaxation's first steps, and DFT finished it. No distortion of lower symmetry was looked for, except any that an order of spins or orbitals brings, so the crystal may be unstable against one.", "The values with spin–orbit coupling rest on a further run, with no atom moved and the spins started along c. All the others leave it out.", "The hull is built from a list of measured and predicted phases of these elements, in the same method. Most of those were relaxed by a learned potential and then loosely by DFT, which in a few left the potential's cell as it was.", "In our tests the cohesive energies of 22 transition metals missed by 0.4 eV per atom on average, and a compound carries its elements' errors in proportion.", "The states at the Fermi level are averaged over about 0.1 eV.", "Our list of phases has no other structure of this formula, so none was compared.", "r²SCAN puts the magnetic metals Cr, Fe and Co too low in energy beside many of their compounds, so one that has been made can seem unstable, most of all where that element is among its competing phases. In our tests, the formation energies of CoSb, Co₂P, Zr₂Co, HfCo₂, FeGe, FeSi and Cr₃Si lay about 0.1 to 0.2 eV per atom above measured ones, but those of Pt's alloys with Cr or Fe (CrPt₃, FePt, FePt₃ and Fe₃Pt) lay about as far below.", "r²SCAN can give a metal moments that are too large, or that the real one lacks, and can choose the wrong order."], "structure": {"cell": {"a": 4.3, "c": 8.152}, "sites": [["Fe", "4f", "1/3", "2/3", 0.6035], ["Hf", "2c", "1/3", "2/3", 0.25], ["Sb", "2a", 0, 0, 0]], "relaxed_in": "r²SCAN", "before_relaxation": {"source": "a calculated one from the Alexandria database", "space_group": "P6_3/mmc", "cell": {"a": 4.279, "c": 8.071}, "sites": [["Fe", "4f", "1/3", "2/3", 0.599], ["Hf", "2c", "1/3", "2/3", 0.25], ["Sb", "2a", 0, 0, 0]]}}, "values": {"formation_energy_eV_per_atom": -0.119, "energy_above_hull_meV_per_atom": 193, "cohesive_energy_eV_per_atom": 4.68, "band_gap_eV": 0.0, "states_at_fermi_level_per_eV_per_atom": 0.55, "unenhanced_sommerfeld_coefficient_mJ_per_K2_per_mol_of_atoms": 1.3, "density_g_per_cm3": 10.48, "volume_Å3_per_atom": 16.32, "magnetic_order": "antiferromagnetic", "kind_of_order_is_decided_in_this_method": true, "net_moment_μB_per_formula_unit": 0.0, "formation_energy_with_spin_orbit_eV_per_atom": -0.118, "band_gap_with_spin_orbit_eV": 0.0, "states_at_fermi_level_with_spin_orbit_per_eV_per_atom": 0.55, "dimensions_of_bonding": 3, "is_polar": false, "nearest_neighbours_Å": {"Fe–Fe": 2.39, "Fe–Sb": 2.62, "Fe–Hf": 2.76}, "neighbours": {"Fe": "4 Fe (1 at 2.39 and 3 at 3.00 Å), 3 Sb at 2.62 Å and 4 Hf (3 at 2.76 and 1 at 2.88 Å)", "Hf": "8 Fe (6 at 2.76 and 2 at 2.88 Å) and 6 Sb at 3.21 Å", "Sb": "6 Fe at 2.62 Å and 6 Hf at 3.21 Å"}, "lowest_mixture_of_other_formulas": [{"formula": "HfSb", "space_group": "Cmcm", "share_of_atoms": 0.5, "formation_energy_eV_per_atom": -0.624, "structure_is_from": "the Materials Project"}, {"formula": "Fe", "share_of_atoms": 0.5}], "energy_above_that_mixture_meV_per_atom": 193}, "notes_on_the_results": {"notes": ["The formation energy is relative to ferromagnetic bcc Fe, hcp Hf and rhombohedral Sb.", "The relaxed crystal is itself among the listed phases, one built by analogy with a form of Ni₂HfSb."]}, "run_times": {"relaxation_and_ground_state": ["The learned potential PET-OMat, first guess at the structure, which DFT may not use (8 atoms): 7 s on 4 vCPUs (AMD EPYC).", "r²SCAN single point, 2 runs (8 atoms, spin-polarised): 31 s (81 k-points) and 65 s (405 k-points, light settings) on 4 vCPUs (Intel Xeon).", "r²SCAN relaxation, 4 runs (spin-polarised): from 18 s (8 atoms, 726 k-points, 4 steps) to 30 s (8 atoms, 405 k-points, 8 steps) on 16 vCPUs (Intel Xeon), summing to 96 s.", "r²SCAN single point, 8 runs (8 atoms): from 16 s (405 k-points, light settings) to 38 s (405 k-points, spin-polarised, light settings) on 4 vCPUs (Intel Xeon), summing to 3.3 min.", "r²SCAN single point, 6 runs (16 atoms, spin-polarised): from 10 s (250 k-points, light settings) to 41 s (360 k-points) on 16 vCPUs, summing to 2.2 min.", "r²SCAN single point with band energies (16 atoms, 360 k-points, bands at 170 k-points, spin-polarised): 48 s on 16 vCPUs (Intel Xeon).", "r²SCAN single point with density of states (16 atoms, 72 k-points, 576-point k-mesh for the density of states, spin-polarised): 34 s on 16 vCPUs (Intel Xeon).", "r²SCAN+SOC single point with density of states (16 atoms, 72 k-points, 576-point k-mesh for the density of states): 2.1 min on 16 vCPUs (Intel Xeon).", "Together these used 2.3 vCPU-hours."]}}